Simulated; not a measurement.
{"formula": "Y5Ni2Si", "space_group": "I4/mcm", "property": "relaxed structure and formation energy", "method": {"name": "r²SCAN", "program": "dft", "known_error": "On alloys and other crystals with few anions or none in our tests, it missed measured formation enthalpies by 0.05 eV per atom and volumes by 1.5% on average. Its competing phases and elements may have used any of our builds. Put on one zero, their energies agreed within 0.13 meV per atom in nine of ten, but about one magnetic run in fifty ended in another state."}, "notes": ["A learned potential took the relaxation's first steps, and DFT finished it. No distortion of lower symmetry was looked for, except any that an order of spins or orbitals brings, so the crystal may be unstable against one.", "The hull is built from a list of measured and predicted phases of these elements, in the same method. Most of those were relaxed by a learned potential and then loosely by DFT, which in a few left the potential's cell as it was.", "In our tests the cohesive energies of 22 transition metals missed by 0.4 eV per atom on average, and a compound carries its elements' errors in proportion.", "The states at the Fermi level are averaged over about 0.1 eV.", "A label such as Y1 counts that element's sites, in the structure's order.", "The formation energy is relative to hcp Y (ferromagnetic in r²SCAN, unlike the real metal; the moments lower that metal by about 40 meV per Y atom), ferromagnetic fcc Ni and diamond Si.", "Our list of phases has no other structure of this formula, so none was compared."], "structure": {"cell": {"a": 7.54, "c": 12.993}, "sites": [["Y", "4c", 0, 0, 0], ["Y", "16l", 0.1625, 0.6625, 0.1417], ["Ni", "8h", 0.375, 0.875, 0], ["Si", "4a", 0, 0, 0.25]], "relaxed_in": "r²SCAN", "before_relaxation": {"source": "a calculated one from the Alexandria database", "space_group": "I4/mcm", "cell": {"a": 7.542, "c": 13.077}, "sites": [["Y", "4c", 0, 0, 0], ["Y", "16l", 0.1626, 0.6626, 0.1427], ["Ni", "8h", 0.3746, 0.8746, 0], ["Si", "4a", 0, 0, 0.25]]}}, "values": {"formation_energy_eV_per_atom": -0.415, "energy_above_hull_meV_per_atom": 40, "cohesive_energy_eV_per_atom": 4.74, "band_gap_eV": 0.0, "states_at_fermi_level_per_eV_per_atom": 0.87, "unenhanced_sommerfeld_coefficient_mJ_per_K2_per_mol_of_atoms": 2.04, "density_g_per_cm3": 5.31, "volume_Å3_per_atom": 23.08, "magnetic_order": "none", "dimensions_of_bonding": 3, "is_polar": false, "nearest_neighbours_Å": {"Ni–Ni": 2.67, "Y–Ni": 2.86, "Y–Si": 3.16}, "neighbours": {"Y1": "4 Ni at 2.98 Å, 2 Si at 3.25 Å and 8 Y at 3.37 Å", "Y2": "3 Ni (2 at 2.86 and 1 at 2.92 Å), 2 Si at 3.16 Å and 7 Y at 3.37 to 3.73 Å", "Ni": "1 Ni at 2.67 Å and 8 Y (4 at 2.86, 2 at 2.92 and 2 at 2.98 Å)", "Si": "10 Y (8 at 3.16 and 2 at 3.25 Å)"}, "lowest_mixture_of_other_formulas": [{"formula": "Y3Ni", "space_group": "Pnma", "share_of_atoms": 0.333, "formation_energy_eV_per_atom": -0.206, "structure_is_from": "the Materials Project"}, {"formula": "YNi", "space_group": "Pnma", "share_of_atoms": 0.333, "formation_energy_eV_per_atom": -0.374, "structure_is_from": "the Materials Project"}, {"formula": "Y5Si3", "space_group": "P6_3/mcm", "share_of_atoms": 0.333, "formation_energy_eV_per_atom": -0.784, "structure_is_from": "the Materials Project"}], "energy_above_that_mixture_meV_per_atom": 40}, "notes_on_the_results": {"notes": ["The relaxed crystal is itself among the listed phases, one from Alexandria.", "No lower state came from starting with parallel or opposed spins. The relaxation ended with a net 0.47 μB in its cell of 16 atoms, which counts as only a trace, so the final run had no spin."]}, "run_times": {"relaxation_and_ground_state": ["The learned potential PET-OMat, first guess at the structure, which DFT may not use (16 atoms): 7 s on 4 vCPUs (AMD EPYC).", "r²SCAN single point, 4 runs (16 atoms): from 15 s (147 k-points, light settings) to 37 s (245 k-points) on 4 vCPUs, summing to 1.7 min.", "r²SCAN single point, 14 runs (spin-polarised, light settings): from 12 s to 51 s (both of those: 16 atoms, 147 k-points) on 16 vCPUs, summing to 5.9 min.", "r²SCAN relaxation (16 atoms, 5×5×5 k-mesh, spin-polarised, 5 steps): 35 s on 16 vCPUs (AMD EPYC).", "r²SCAN single point with band energies (16 atoms, 147 k-points, bands at 70 k-points): 17 s on 16 vCPUs (AMD EPYC).", "Together these used 1.9 vCPU-hours."]}}